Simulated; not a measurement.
{"material": "amorphous SiO₂/largely crystalline HfO₂ with an oxide layer of 75% Hg and 25% Ta", "family": "dipole layers between amorphous silica and largely crystalline hafnia", "design": {"dopant": "Hg", "codopant": "Ta", "share": 25}, "added_cations_1e14_per_cm2": {"Hg": 5.44, "Ta": 1.81}, "method": "Learned potentials made this structure. NEP89 quenched the two films, and PET-MAD relaxed them, and then, with every mass set to 25 u, melted the middle of the stack at 5000 K, held it at 3200 K for 4.5 ps, cooled it to 1400 K in 9 ps and then to 100 K, and relaxed it. r²SCAN at 500 eV (PAW, Γ point, dipole correction) then relaxed it for up to 12 steps, towards 0.12 eV/Å. Atoms tagged 0 stayed where the potentials put them, and those tagged 2 moved as one body. The undoped stacks' and crystalline oxides' values were calculated beforehand in the DFT code, with the same PAW files. A threshold shift is the vacuum step of a blank, which is the same stack with a layer of HfO₂, less this stack's.", "check_against_measurements": "This method missed its check: for six elements, differences between mean shifts were 0.32 V off, where 0.25 was allowed and predicting no change gives 0.44. That supports a large change's direction, and not its size. The other quantities are unchecked. No measured shift was compared for Hg.", "limits": "There is no silicon channel, gate metal or fixed charge, and the layer was put at the interface by hand. The potentials have no explicit long-range electrostatics. PET-MAD's energies favour large dipoles more than r²SCAN's do, so it probably exaggerates differences between layers. The slab's free faces can set its gap. The melt's height is fixed by an assumed volume for each oxide, which the added thickness mostly repeats.", "note": "This is one small glass. Its step scatters from glass to glass by 0.6 to 1.2 V, depending on the layer, so only the mean of many is a prediction. A state's shares are as the DFT code divides it among the atoms, and another division would give other shares.", "zero_of_the_shifts": "The blank only adds HfO₂ to HfO₂, which should shift nothing, yet its vacuum step lies 0.26 ± 0.05 V from that of the stack with no layer, for an unknown cause. So the zero of these shifts is unsure by about that much, and those from the blank were mostly more negative than the measured ones.", "r2SCAN": {"vacuum_step_hafnia_less_silica_eV": -0.826, "slab_gap_eV": 0.565, "highest_filled_state_shares": {"O": 0.95, "Si": 0.0, "Hf": 0.05, "Hg": 0.0, "Ta": 0.0}, "lowest_empty_state_shares": {"O": 0.51, "Si": 0.01, "Hf": 0.01, "Hg": 0.46, "Ta": 0.0}, "threshold_shift_V": -0.818, "largest_force_left_eV_per_angstrom": 0.442, "dopants": {"Hg": {"effective_coordination_number": 2.45, "oxygen_bond_angstrom": 2.092, "share_of_its_oxygens_on_Si": 0.42, "share_of_its_oxygens_on_Hf": 0.42}, "Ta": {"effective_coordination_number": 5.03, "oxygen_bond_angstrom": 1.942, "share_of_its_oxygens_on_Si": 0.11, "share_of_its_oxygens_on_Hf": 0.67}}, "Si_O_Si_bridges": 45, "oxygens_on_one_Si": 6, "O_O_bonds": 0}, "structure_from_the_learned_potentials": {"cell_angstrom": [10.5, 10.5, 29.0], "elements": "O Si Si O O Si Si O O Si O O Si O O O O O Si O O O O O O O O O Si O O Si O O O Si Si O O O Si O O O Si O O Si O O Si Si Si O Si O O O O Si O O Si Si Si O Si Si O O O O O O Hf O Hf Hf O O O O Hf Hf O Hf O O O O O O Hf Hf O O Hf Hf O O Hf O O Hf Hf O O O O Hf Hf O O Hf O O Hf O O O O O Hf O O Hf O Hf O Hf O O O O Hf O O O Hf O O O O Hf Hg O O Hg Ta Ta O O O Hg Hg Hg Hg O O O O O O", "tags": "0111010000010110100011110101010100000000111101111010001110010101110110011122112221212211122212112211221222211112112111221212121112222212112211211111111111111111111", "positions_angstrom": [[0.079, 10.281, 7.54], [7.409, 1.026, 13.369], [7.676, 5.862, 10.443], [1.077, 3.517, 9.668], [1.404, 2.57, 7.337], [6.97, 3.481, 8.939], [5.028, 10.358, 6.905], [2.867, 2.865, 5.226], [10.083, 4.404, 7.56], [9.795, 4.608, 5.949], [2.537, 8.238, 8.309], [7.422, 5.058, 9.057], [1.362, 2.436, 5.715], [9.122, 9.212, 11.615], [3.789, 10.368, 10.862], [9.0, 10.304, 5.381], [7.653, 7.436, 10.32], [5.268, 10.115, 8.484], [1.043, 3.939, 8.136], [8.203, 4.44, 5.598], [8.51, 9.299, 9.07], [6.208, 5.68, 11.206], [10.132, 2.652, 11.704], [0.604, 8.858, 9.921], [4.459, 1.349, 6.601], [8.667, 0.179, 16.413], [0.972, 0.906, 5.325], [4.757, 7.922, 10.192], [0.024, 10.211, 5.903], [1.104, 4.699, 11.927], [4.045, 9.175, 6.372], [2.634, 0.446, 11.979], [6.815, 3.069, 7.381], [0.403, 8.743, 5.382], [2.076, 5.134, 7.742], [9.358, 0.05, 8.593], [3.682, 5.298, 7.964], [0.218, 3.483, 5.188], [10.279, 6.094, 5.499], [7.656, 1.917, 5.262], [4.74, 6.362, 10.746], [0.385, 7.376, 12.134], [9.168, 5.532, 11.091], [2.202, 2.029, 11.545], [0.621, 7.326, 6.122], [4.074, 5.492, 9.529], [3.155, 0.496, 13.486], [5.001, 9.537, 10.049], [6.481, 9.74, 10.76], [2.228, 7.192, 5.911], [0.221, 8.892, 11.499], [4.264, 2.882, 6.072], [7.805, 0.562, 6.126], [8.265, 0.832, 7.672], [9.022, 1.891, 10.832], [8.148, 2.788, 9.826], [5.549, 3.096, 9.607], [6.435, 10.212, 6.122], [4.238, 3.925, 7.33], [0.269, 5.972, 11.293], [4.31, 6.599, 7.21], [1.019, 6.343, 9.886], [3.308, 7.849, 6.92], [1.082, 3.187, 11.243], [1.139, 7.69, 8.966], [9.858, 0.9, 9.856], [7.058, 3.302, 5.81], [7.918, 8.984, 10.53], [3.837, 6.282, 12.082], [5.545, 3.432, 5.193], [0.199, 7.421, 7.706], [8.063, 1.133, 11.853], [9.73, 7.284, 20.163], [9.735, 0.361, 20.174], [4.222, 3.805, 22.286], [0.34, 3.808, 23.76], [5.925, 9.072, 19.648], [3.144, 7.177, 18.413], [5.638, 5.56, 21.803], [3.108, 5.555, 21.998], [2.782, 0.304, 23.809], [6.966, 3.844, 19.904], [6.886, 2.054, 23.386], [0.578, 5.571, 19.676], [8.359, 5.555, 21.998], [6.887, 9.053, 23.387], [4.671, 8.839, 18.001], [2.013, 2.15, 18.096], [7.002, 0.296, 19.937], [8.031, 7.303, 23.81], [5.591, 3.808, 23.758], [5.635, 2.058, 21.801], [3.204, 3.831, 18.597], [1.637, 9.052, 23.388], [7.869, 2.269, 14.238], [7.29, 2.084, 18.158], [1.637, 5.554, 23.389], [4.223, 7.305, 22.288], [2.002, 5.469, 18.13], [1.736, 7.256, 19.914], [1.636, 2.054, 23.386], [0.341, 0.308, 23.76], [4.687, 3.857, 15.129], [9.474, 3.805, 22.286], [9.473, 7.306, 22.287], [0.34, 7.309, 23.762], [0.386, 2.059, 21.803], [9.716, 3.832, 20.143], [4.454, 0.25, 20.026], [8.464, 3.861, 18.41], [5.913, 5.606, 19.633], [3.109, 9.054, 21.998], [5.817, 10.5, 16.171], [8.513, 7.313, 18.264], [8.032, 0.304, 23.809], [1.759, 3.812, 20.02], [8.516, 0.383, 18.459], [4.494, 5.494, 18.214], [2.781, 7.302, 23.811], [3.108, 2.056, 21.997], [2.184, 9.084, 18.3], [8.358, 9.055, 21.998], [3.117, 0.452, 18.422], [2.783, 3.804, 23.812], [9.749, 5.618, 18.191], [9.472, 0.306, 22.285], [4.499, 2.156, 18.158], [5.901, 2.072, 19.632], [9.78, 2.101, 18.2], [4.222, 0.306, 22.286], [5.59, 0.309, 23.759], [0.388, 5.559, 21.804], [8.359, 2.056, 21.996], [5.59, 7.308, 23.762], [0.664, 9.049, 19.696], [0.387, 9.058, 21.802], [1.72, 0.391, 19.912], [7.042, 7.378, 19.798], [6.887, 5.554, 23.388], [5.637, 9.058, 21.804], [4.477, 7.341, 20.108], [4.46, 3.791, 20.189], [8.033, 3.804, 23.811], [0.602, 2.103, 19.682], [4.742, 1.611, 15.184], [8.359, 7.768, 16.231], [3.222, 7.495, 16.316], [4.283, 5.076, 13.593], [4.358, 8.953, 16.137], [7.46, 9.364, 15.81], [9.77, 9.058, 18.308], [5.784, 8.196, 15.223], [7.655, 10.052, 13.989], [9.758, 2.246, 15.438], [1.476, 1.051, 14.973], [5.548, 2.234, 11.368], [6.707, 3.966, 15.679], [1.251, 10.019, 12.044], [7.224, 9.183, 17.987], [7.25, 5.58, 18.081], [3.213, 0.076, 16.27], [5.782, 1.244, 13.074], [8.598, 3.903, 16.341]]}, "structure_after_r2SCAN": {"cell_angstrom": [10.5, 10.5, 29.0], "elements": "O Si Si O O Si Si O O Si O O Si O O O O O Si O O O O O O O O O Si O O Si O O O Si Si O O O Si O O O Si O O Si O O Si Si Si O Si O O O O Si O O Si Si Si O Si Si O O O O O O Hf O Hf Hf O O O O Hf Hf O Hf O O O O O O Hf Hf O O Hf Hf O O Hf O O Hf Hf O O O O Hf Hf O O Hf O O Hf O O O O O Hf O O Hf O Hf O Hf O O O O Hf O O O Hf O O O O Hf Hg O O Hg Ta Ta O O O Hg Hg Hg Hg O O O O O O", "tags": "0111010000010110100011110101010100000000111101111010001110010101110110011122112221212211122212112211221222211112112111221212121112222212112211211111111111111111111", "positions_angstrom": [[0.079, 10.281, 7.54], [7.689, 1.292, 13.414], [7.658, 5.9, 10.465], [1.12, 3.542, 9.668], [1.404, 2.57, 7.337], [6.989, 3.511, 8.93], [5.028, 10.358, 6.905], [2.867, 2.865, 5.226], [10.083, 4.404, 7.56], [9.795, 4.608, 5.949], [2.537, 8.238, 8.309], [7.391, 5.102, 9.074], [1.362, 2.436, 5.715], [9.132, 9.291, 11.62], [3.82, 10.411, 10.904], [9.0, 10.304, 5.381], [7.657, 7.476, 10.389], [5.268, 10.115, 8.484], [1.043, 3.939, 8.136], [8.203, 4.44, 5.598], [8.507, 9.304, 9.081], [6.175, 5.726, 11.223], [10.184, 2.677, 11.652], [0.597, 8.872, 9.912], [4.459, 1.349, 6.601], [8.355, 0.57, 16.405], [0.972, 0.906, 5.325], [4.788, 7.973, 10.149], [0.024, 10.211, 5.903], [1.114, 4.742, 11.936], [4.045, 9.175, 6.372], [2.637, 0.489, 11.969], [6.815, 3.069, 7.381], [0.403, 8.743, 5.382], [2.076, 5.134, 7.742], [9.358, 0.05, 8.593], [3.682, 5.298, 7.964], [0.218, 3.483, 5.188], [10.279, 6.094, 5.499], [7.656, 1.917, 5.262], [4.734, 6.428, 10.705], [0.366, 7.415, 12.128], [9.155, 5.547, 11.103], [2.244, 2.083, 11.561], [0.621, 7.326, 6.122], [4.084, 5.505, 9.526], [3.097, 0.546, 13.515], [5.02, 9.59, 10.054], [6.491, 9.797, 10.782], [2.228, 7.192, 5.911], [0.221, 8.929, 11.488], [4.264, 2.882, 6.072], [7.805, 0.562, 6.126], [8.265, 0.832, 7.672], [9.072, 1.945, 10.772], [8.23, 2.851, 9.756], [5.603, 3.074, 9.644], [6.435, 10.212, 6.122], [4.238, 3.925, 7.33], [0.253, 6.003, 11.298], [4.31, 6.599, 7.21], [1.004, 6.357, 9.889], [3.308, 7.849, 6.92], [1.128, 3.238, 11.24], [1.136, 7.698, 8.963], [9.882, 0.908, 9.839], [7.058, 3.302, 5.81], [7.918, 9.03, 10.552], [3.752, 6.44, 11.991], [5.545, 3.432, 5.193], [0.199, 7.421, 7.706], [8.07, 1.261, 11.821], [9.523, 7.718, 20.096], [9.503, 0.905, 20.065], [3.987, 4.255, 22.229], [0.106, 4.258, 23.704], [5.661, 9.471, 19.614], [2.909, 7.616, 18.323], [5.403, 6.01, 21.746], [2.873, 6.005, 21.941], [2.547, 0.754, 23.752], [6.753, 4.309, 19.873], [6.651, 2.504, 23.33], [0.39, 5.998, 19.633], [8.124, 6.006, 21.942], [6.652, 9.504, 23.33], [4.41, 9.36, 17.914], [1.853, 2.574, 18.056], [6.755, 0.687, 19.872], [7.796, 7.754, 23.753], [5.356, 4.258, 23.701], [5.4, 2.508, 21.744], [3.006, 4.273, 18.536], [1.402, 9.503, 23.331], [8.711, 2.388, 14.069], [7.178, 2.526, 18.183], [1.402, 6.004, 23.332], [3.989, 7.756, 22.231], [1.784, 5.893, 18.063], [1.526, 7.684, 19.841], [1.402, 2.504, 23.33], [0.106, 0.758, 23.703], [4.496, 4.395, 15.313], [9.239, 4.255, 22.23], [9.238, 7.757, 22.23], [0.105, 7.76, 23.706], [0.151, 2.509, 21.746], [9.51, 4.191, 20.034], [4.237, 0.696, 19.978], [8.223, 4.356, 18.416], [5.664, 6.051, 19.607], [2.874, 9.504, 21.942], [5.608, 10.86, 15.94], [8.315, 7.733, 18.3], [7.797, 0.754, 23.752], [1.562, 4.247, 19.97], [8.246, 0.72, 18.445], [4.277, 5.948, 18.148], [2.547, 7.752, 23.754], [2.873, 2.507, 21.94], [1.923, 9.523, 18.242], [8.124, 9.506, 21.941], [2.908, 0.836, 18.413], [2.548, 4.254, 23.755], [9.534, 6.037, 18.168], [9.238, 0.756, 22.228], [4.364, 2.592, 18.079], [5.71, 2.515, 19.616], [9.712, 2.517, 17.913], [3.987, 0.756, 22.229], [5.355, 0.759, 23.702], [0.153, 6.01, 21.747], [8.124, 2.506, 21.94], [5.355, 7.758, 23.705], [0.451, 9.476, 19.66], [0.152, 9.508, 21.746], [1.512, 0.827, 19.892], [6.819, 7.802, 19.791], [6.652, 6.004, 23.331], [5.402, 9.508, 21.747], [4.245, 7.804, 20.012], [4.257, 4.234, 20.112], [7.798, 4.254, 23.754], [0.435, 2.534, 19.634], [4.859, 2.251, 15.618], [8.272, 8.114, 16.218], [2.985, 7.963, 16.219], [4.145, 5.375, 13.592], [4.14, 9.391, 16.035], [7.29, 9.618, 15.789], [9.529, 9.5, 18.295], [5.63, 8.51, 15.303], [7.679, 10.285, 13.987], [9.587, 2.481, 15.864], [1.419, 1.212, 14.885], [5.728, 2.533, 11.531], [6.518, 4.598, 15.732], [1.254, 10.064, 12.02], [6.982, 9.533, 17.924], [7.021, 6.016, 18.033], [3.018, 0.552, 16.262], [6.169, 1.982, 13.42], [8.391, 4.335, 16.292]]}, "run_times": ["melt and quench of 2 cells with the learned potential PET-MAD, 64 runs (163 atoms): 2,090 to 4,747 s each on 4 vCPUs (AMD EPYC, Intel Xeon).", "r²SCAN relaxation, 121 runs (163 atoms): 178 to 1,068 s each on 16 vCPUs (AMD EPYC, Intel Xeon).", "HSE06 single point, 3 runs (163 atoms): 569 to 988 s each on 16 vCPUs (AMD EPYC, Intel Xeon)."]}